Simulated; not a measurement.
{"series": "Binding of C₃H₄N₂, to give M(III) with 3 × imidazole, at a net charge of +3", "what_changes": "the element M", "about": "These values are gathered from the members' own records, and the series may have further members that aren't given here. A pair of members is compared in the methods that have both. The methods disagree on it if two put it in opposite orders, each by more than any stated margin, and it's otherwise too close to tell if one is within that margin. Signs are counted likewise. A percentage is null where the mean size is within the margin. Agreement between methods doesn't show that they're right.", "quantities": [{"quantity": "log₁₀ K of binding, with 12 outer waters", "methods_and_checks": ["Single points in def2-TZVPD and SMD water, with any CCSD(T) in a local approximation (DLPNO) and near its basis limit, on B3LYP-D4's structures and vibrations of the lowest forms that a learned potential proposed, at 25 °C. Any CCSD(T) has ωB97M-V's outer waters. All methods share their arrangements, which scatter by about 6 kJ/mol a solute, so small differences between members may be chance. Against 553 binding constants that were measured, or follow from measured constants, ωB97M-V's values with 12 outer waters were 2.5 powers of ten off on average (50% of their mean size), with a mean error of +1.8. The other methods' average misses were: PBE0-D3(BJ) 3.3, r²SCAN-D4 2.9, CCSD(T) 2.5 (on 131). Between like-charged cases that differ only in the ion or the ligand, the 2741 changes were off by 67% of their measured mean size, and 92% of the 1754 of a power of ten or more had the right sign. Within one oxidation state, the 2708 changes were off by 67% of their measured mean size, and 92% of the 1736 of a power of ten or more had the right sign. The check of ωB97M-V, whose marks were 2 powers of ten, 50% and 85%, was missed."], "members": [{"member": "Fe", "note": "[Fe(C₃H₄N₂)₂(H₂O)₄]³⁺ + C₃H₄N₂ ⇌ [Fe(C₃H₄N₂)₃(H₂O)₃]³⁺ + H₂O.", "ωB97M-V": 1.4, "PBE0-D3(BJ)": 1.1, "r²SCAN-D4": 0.9}, {"member": "Ga", "note": "[Ga(C₃H₄N₂)₂(H₂O)₄]³⁺ + C₃H₄N₂ ⇌ [Ga(C₃H₄N₂)₃(H₂O)₃]³⁺ + H₂O.", "ωB97M-V": 4.3, "PBE0-D3(BJ)": 4.2, "r²SCAN-D4": 3.3}, {"member": "Ru", "note": "[Ru(C₃H₄N₂)₂(H₂O)₄]³⁺ + C₃H₄N₂ ⇌ [Ru(C₃H₄N₂)₃(H₂O)₃]³⁺ + H₂O.", "ωB97M-V": 7.9, "PBE0-D3(BJ)": 9.9, "r²SCAN-D4": 8.3}, {"member": "In", "note": "[In(C₃H₄N₂)₂(H₂O)₄]³⁺ + C₃H₄N₂ ⇌ [In(C₃H₄N₂)₃(H₂O)₃]³⁺ + H₂O.", "ωB97M-V": 2.6, "PBE0-D3(BJ)": 2.5, "r²SCAN-D4": 1.9}], "agreement": {"margin": 0.5, "all methods": {"on_each_member's_sign": {"agree": 4, "disagree": 0}, "on_each_pair's_order": {"agree": 6, "disagree": 0}}, "PBE0-D3(BJ) against ωB97M-V": {"on_each_member's_sign": {"agree": 4, "disagree": 0}, "on_each_pair's_order": {"agree": 6, "disagree": 0}, "mean_difference": 0.375, "mean_absolute_difference_as_percent_of_the_mean_size": 15.4, "mean_absolute_difference_in_changes_between_members_as_percent_of_their_mean_size": 32.5}, "r²SCAN-D4 against ωB97M-V": {"on_each_member's_sign": {"agree": 4, "disagree": 0}, "on_each_pair's_order": {"agree": 6, "disagree": 0}, "mean_difference": -0.45, "mean_absolute_difference_as_percent_of_the_mean_size": 16.0, "mean_absolute_difference_in_changes_between_members_as_percent_of_their_mean_size": 20.8}}}, {"quantity": "log₁₀ K of binding, with no outer waters", "methods_and_checks": ["Single points in def2-TZVPD and SMD water, with any CCSD(T) in a local approximation (DLPNO) and near its basis limit, on B3LYP-D4's structures and vibrations of the lowest forms that a learned potential proposed, at 25 °C. Each species' form was chosen by ωB97M-V, allowing for outer waters, and so needn't be its lowest without them, or in another method. Against 553 binding constants that were measured, or follow from measured constants, ωB97M-V's values with no outer waters were 9.3 powers of ten off on average (185% of their mean size), with a mean error of +9.3. The other methods' average misses were: PBE0-D3(BJ) 10.0, r²SCAN-D4 10.1, LC-ωPBE-D3(BJ) 10.4, CCSD(T) 9.1 (on 188). Between like-charged cases that differ only in the ion or the ligand, the 2741 changes were off by 121% of their measured mean size, and 93% of the 1754 of a power of ten or more had the right sign. Within one oxidation state, the 2708 changes were off by 120% of their measured mean size, and 93% of the 1736 of a power of ten or more had the right sign. The check of ωB97M-V, whose marks were 2 powers of ten, 50% and 85%, was missed."], "members": [{"member": "Fe", "note": "[Fe(C₃H₄N₂)₂(H₂O)₄]³⁺ + C₃H₄N₂ ⇌ [Fe(C₃H₄N₂)₃(H₂O)₃]³⁺ + H₂O.", "ωB97M-V": 5.3, "PBE0-D3(BJ)": 5.7, "r²SCAN-D4": 5.0, "LC-ωPBE-D3(BJ)": 6.7}, {"member": "Ga", "note": "[Ga(C₃H₄N₂)₂(H₂O)₄]³⁺ + C₃H₄N₂ ⇌ [Ga(C₃H₄N₂)₃(H₂O)₃]³⁺ + H₂O.", "ωB97M-V": 6.6, "PBE0-D3(BJ)": 6.9, "r²SCAN-D4": 5.9, "LC-ωPBE-D3(BJ)": 7.7}, {"member": "Ru", "note": "[Ru(C₃H₄N₂)₂(H₂O)₄]³⁺ + C₃H₄N₂ ⇌ [Ru(C₃H₄N₂)₃(H₂O)₃]³⁺ + H₂O.", "PBE0-D3(BJ)": 10.9, "r²SCAN-D4": 10.7, "LC-ωPBE-D3(BJ)": 11.4}, {"member": "In", "note": "[In(C₃H₄N₂)₂(H₂O)₄]³⁺ + C₃H₄N₂ ⇌ [In(C₃H₄N₂)₃(H₂O)₃]³⁺ + H₂O.", "ωB97M-V": 5.7, "PBE0-D3(BJ)": 5.8, "r²SCAN-D4": 4.9, "LC-ωPBE-D3(BJ)": 6.6}]}, {"quantity": "the product's shortest bond from the centre to that ligand, in Å", "methods_and_checks": ["B3LYP-D4 in C-PCM water, with no outer waters. Each species' form was chosen by ωB97M-V, allowing for outer waters, and so needn't be its lowest without them, or in another method."], "members": [{"member": "Fe", "note": "In [Fe(C₃H₄N₂)₃(H₂O)₃]³⁺.", "B3LYP-D4": 2.051}, {"member": "Ga", "note": "In [Ga(C₃H₄N₂)₃(H₂O)₃]³⁺.", "B3LYP-D4": 2.006}, {"member": "Ru", "note": "In [Ru(C₃H₄N₂)₃(H₂O)₃]³⁺.", "B3LYP-D4": 2.01}, {"member": "In", "note": "In [In(C₃H₄N₂)₃(H₂O)₃]³⁺.", "B3LYP-D4": 2.192}]}]}